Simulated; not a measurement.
{"formula": "Rb3Cr(OH)6", "space_group": "R-3c", "property": "band gap", "method": {"name": "HSE06, without phonons or spin–orbit coupling", "program": "dft", "known_error": "In our tests on 44 magnetic insulators of 3d metals, HSE06 missed the measured gap, mostly an edge of absorption, by 0.7 eV on average, and was usually too wide."}, "notes": ["Excitations within a partly filled d shell can absorb light far below this gap.", "Coordinates of k are in the reciprocal axes of the conventional cell.", "The remaining notes are on the crystal's structure and ground state.", "r²SCAN+U can choose the wrong magnetic order, or give one to a crystal that really has none."], "caution": "The crystal's structure or ground state is in some doubt; see the notes after the results.", "structure": {"cell": {"a": 11.123, "c": 11.375}, "sites": [["Rb", "18e", 0.3731, 0, 0.25], ["Cr", "6b", 0, 0, 0], ["O", "36f", 0.0087, 0.1506, 0.3948], ["H", "36f", 0.0552, 0.1447, 0.3255]], "relaxed_in": "r²SCAN+U (U = 1 eV on Cr)", "starting_structure": "a calculated one from the Materials Project"}, "values": {"band_gap_eV": 4.42, "gap_type": "indirect", "valence_top_at": "zone-boundary point k = (0, 1, 0.5)", "conduction_bottom_at": "Γ", "least_direct_gap_eV": 4.47, "least_direct_gap_at": "Γ", "sizes_of_the_largest_moments_within_atomic_spheres_μB": {"Cr": 2.52}}, "ground_state": {"method": "r²SCAN+U", "program": "dft", "energy_above_hull_meV_per_atom": 0, "band_gap_eV": 3.14, "magnetic_order": "antiferromagnetic"}, "notes_on_the_results": {"notes": ["The remaining notes are on the crystal's structure and ground state.", "Learned potentials relaxed some other structures of this formula and put them higher, and DFT didn't calculate them, so one may still be lower."]}, "run_times": {"this_property": ["HSE06 single point with band energies (32 atoms, 3×3×3 k-mesh, bands at 3 k-points, spin-polarised): 60 s on 16 vCPUs (AMD EPYC)."]}}